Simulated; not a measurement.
{"formula": "Mg3Pd4In", "space_group": "I4/mmm", "property": "orbital make-up of the electronic states", "method": {"name": "r²SCAN, with Löwdin's projections of the states", "program": "our DFT code", "known_error": "In our tests on 61 crystals, our DFT code and VASP agreed within 0.05 eV on a centre and 1 point on a share nine times in ten, but another choice of orbitals often changes a share by 10 to 60% of itself, and typically moves a centre by 0.1 eV, or by 0.3 for an early metal's d and 0.7 for a metal's p."}, "notes": ["Our DFT code projects the states on free atoms' orbitals, made orthogonal by Löwdin's method, and our own script averages over energy, so counts and shares are approximate.", "A shell's centre is the mean energy of the middle 80% of its filled states, over all its element's atoms, and its marks are the means around their 10% and 90% points. Its count includes its share of the bonds, so a formally empty shell has one too.", "Energies are from the Fermi level, and states are counted down to −12 eV, or −17 for In 5s and In 5p. A shell may have gaps between its marks, so its centre is a mean and needn't be a level. Weight in a distant band can pull a mark far out, and the centre too.", "Densities of states are of both spins, and are converged to about 5%, except beside narrow peaks and in dips. Those at the Fermi level are averaged over about 0.1 eV, so beside a steep edge they take in its tail.", "These states are calculated without spin–orbit coupling, which would split In 5p."], "caution": "Some of these results are doubtful; see the notes after them.", "structure": {"cell": {"a": 4.498, "c": 12.781}, "sites": [["Mg", "2a", 0, 0, 0], ["Mg", "4e", 0, 0, 0.2493], ["Pd", "8g", 0, 0.5, 0.1267], ["In", "2b", 0, 0, 0.5]], "relaxed_in": "r²SCAN", "starting_structure": "a calculated one from the Alexandria database"}, "values": {"filled_shells": {"Pd 4d": {"electrons_per_atom": 9.6, "centre_eV": -3.22, "lower_mark_eV": -4.5, "upper_mark_eV": -2.1}, "In 5s": {"electrons_per_atom": 1.3, "centre_eV": -6.37, "lower_mark_eV": -8.2, "upper_mark_eV": -1.6}, "In 5p": {"electrons_per_atom": 2.6, "centre_eV": -3.32, "lower_mark_eV": -5.8, "upper_mark_eV": -0.4}}, "states_at_the_fermi_level_per_eV_per_atom": 0.38, "mean_states_per_eV_per_atom_in_ranges_from_the_fermi_level": {"−1.5 to 0 eV": 0.28, "−0.3 to 0 eV": 0.4, "0 to 0.3 eV": 0.36, "0 to 1.5 eV": 0.3}, "shares_at_the_fermi_level_percent": {"Pd 4d": 30, "In 5p": 21, "In 5s": 3, "the rest": 46}, "states_at_the_fermi_level_per_eV_per_atom_of_its_element": {"Pd 4d": 0.23, "In 5s": 0.094, "In 5p": 0.63}}, "ground_state": {"method": "r²SCAN", "program": "our DFT code", "energy_above_hull_meV_per_atom": 4, "magnetic_order": "none"}, "notes_on_the_results": {"notes": ["Within 1.5 eV of the Fermi level the density of states, per eV and atom and averaged over about 0.1 eV, is highest (0.43) at −0.30 eV. Within 1.5 eV of the Fermi level it is lowest (0.17) at −0.85 eV.", "The rest of the states lies in shells that aren't named, such as most elements' outer s, or in no orbital, as between the atoms. At the Fermi level it is so large that the named shells are a poor description. Most metals' empty p shells aren't projected on, so their neighbours' counts and shares take in part of that weight."]}, "run_times": {"this_property": ["Our DFT code, r²SCAN single point with density of states (8 atoms, 9×9×9 k-mesh, 16×16×16 k-mesh for the density of states): 17 s on 16 vCPUs (AMD EPYC)."]}}